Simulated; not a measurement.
{"formula": "Ni2FeTi3(PO4)6", "space_group": "R3", "property": "electric field gradients and quadrupole couplings", "method": {"name": "r²SCAN+U (U = 2.4 eV on Ni, 2.5 eV on Fe and 1.4 eV on Ti)", "program": "our DFT code", "known_error": "In our tests on 74 crystals, none a known magnet or with a U, 83 quadrupole couplings lay typically 10% from the measured ones, but small ones can be far off, and in four salts with nearly degenerate d orbitals Fe's Mössbauer splittings were mostly 1.6 to 3 times too large."}, "notes": ["The gradients are for atoms at rest. Vzz is the tensor's principal value of largest size. A coupling is the size of eQVzz/h, for the isotope's tabulated quadrupole moment Q (Stone, IAEA, INDC(NDS)-0833, 2021). A site's number counts its element's sites in the structure's order.", "The gradients are those of the magnetic state, whose order, uneven filling of the orbitals or slight distortion can give a site a gradient or an asymmetry that the structure's symmetry forbids. Where it makes a site's atoms differ, the largest is given. An NQR line leaves out the hyperfine field of that order, which would split it.", "The remaining notes are on the crystal's structure and ground state.", "In our tests on oxides, the gap in r²SCAN with a U missed measured ones by 0.5 eV on average, and was about as often too wide as too narrow.", "r²SCAN+U can choose the wrong magnetic order, or give one to a crystal that really has none."], "caution": "Some of these results are doubtful; see the notes after them.", "values": {"sites": {"Ni1": {"Vzz_1e21_V_per_m2": 0.037, "asymmetry": 0.0, "isotope": "61Ni", "quadrupole_coupling_size_MHz": 0.143, "highest_NQR_line_MHz": 0.072}, "Ni2": {"Vzz_1e21_V_per_m2": 0.137, "asymmetry": 0.0, "isotope": "61Ni", "quadrupole_coupling_size_MHz": 0.535, "highest_NQR_line_MHz": 0.267}, "Fe": {"Vzz_1e21_V_per_m2": -17.8, "asymmetry": 0.0}, "Ti1": {"Vzz_1e21_V_per_m2": -0.15, "asymmetry": 0.0, "Vzz_axis": "along c", "isotope": "49Ti", "quadrupole_coupling_size_MHz": 0.896, "highest_NQR_line_MHz": 0.192}, "Ti2": {"Vzz_1e21_V_per_m2": 0.6, "asymmetry": 0.0, "Vzz_axis": "along c", "isotope": "49Ti", "quadrupole_coupling_size_MHz": 3.6, "highest_NQR_line_MHz": 0.771}, "Ti3": {"Vzz_1e21_V_per_m2": 0.6, "asymmetry": 0.0, "Vzz_axis": "along c", "isotope": "49Ti", "quadrupole_coupling_size_MHz": 3.56, "highest_NQR_line_MHz": 0.764}, "P1": {"Vzz_1e21_V_per_m2": -3.38, "asymmetry": 0.25}, "P2": {"Vzz_1e21_V_per_m2": -2.52, "asymmetry": 0.8}, "O1": {"Vzz_1e21_V_per_m2": 10.0, "asymmetry": 0.09, "isotope": "17O", "quadrupole_coupling_size_MHz": 6.2, "highest_NQR_line_MHz": 1.86}, "O2": {"Vzz_1e21_V_per_m2": 9.9, "asymmetry": 0.05, "isotope": "17O", "quadrupole_coupling_size_MHz": 6.13, "highest_NQR_line_MHz": 1.84}, "O3": {"Vzz_1e21_V_per_m2": 9.57, "asymmetry": 0.71, "isotope": "17O", "quadrupole_coupling_size_MHz": 5.92, "highest_NQR_line_MHz": 1.64}, "O4": {"Vzz_1e21_V_per_m2": 9.63, "asymmetry": 0.8, "isotope": "17O", "quadrupole_coupling_size_MHz": 5.96, "highest_NQR_line_MHz": 1.63}, "O5": {"Vzz_1e21_V_per_m2": 8.95, "asymmetry": 0.15, "isotope": "17O", "quadrupole_coupling_size_MHz": 5.54, "highest_NQR_line_MHz": 1.65}, "O6": {"Vzz_1e21_V_per_m2": 9.52, "asymmetry": 0.05, "isotope": "17O", "quadrupole_coupling_size_MHz": 5.89, "highest_NQR_line_MHz": 1.77}, "O7": {"Vzz_1e21_V_per_m2": 10.3, "asymmetry": 0.42, "isotope": "17O", "quadrupole_coupling_size_MHz": 6.39, "highest_NQR_line_MHz": 1.86}, "O8": {"Vzz_1e21_V_per_m2": 9.74, "asymmetry": 0.64, "isotope": "17O", "quadrupole_coupling_size_MHz": 6.03, "highest_NQR_line_MHz": 1.69}}}, "structure": {"cell": {"a": 8.585, "c": 20.323}, "sites": [["Ni", "3a", 0, 0, 0.0002], ["Ni", "3a", 0, 0, 0.4978], ["Fe", "3a", 0, 0, 0.1402], ["Ti", "3a", 0, 0, 0.3507], ["Ti", "3a", 0, 0, 0.642], ["Ti", "3a", 0, 0, 0.8547], ["P", "9b", 0.0352, 0.3672, 0.9115], ["P", "9b", 0.0406, 0.6712, 0.4137], ["O", "9b", 0.0008, 0.8093, 0.8089], ["O", "9b", 0.0058, 0.1925, 0.3054], ["O", "9b", 0.0172, 0.1798, 0.9233], ["O", "9b", 0.0184, 0.8384, 0.4222], ["O", "9b", 0.1244, 0.4539, 0.8486], ["O", "9b", 0.1636, 0.6978, 0.3549], ["O", "9b", 0.1629, 0.6912, 0.7342], ["O", "9b", 0.1631, 0.4925, 0.2418]], "relaxed_in": "r²SCAN+U (U = 2.4 eV on Ni, 2.5 eV on Fe and 1.4 eV on Ti)", "starting_structure": "a calculated one from the Materials Project"}, "ground_state": {"method": "r²SCAN+U", "program": "our DFT code", "energy_above_hull_meV_per_atom": 29, "magnetic_order": "ferrimagnetic", "kind_of_order_is_decided_in_this_method": false}, "notes_on_the_results": {"notes": ["The gradient at Ni1 and Ni2 is less sure than the known error says. In our repeats of gradients over 0.3 × 10²¹ V/m² that passed our other checks, our DFT code's and VASP's sizes differed by over a quarter at 17 of 48 sites of Ni and 12 of 44 of Ir, against 4% of all others.", "Where the asymmetry is near 1, Vzz's sign and axis say little.", "The remaining notes are on the crystal's structure and ground state.", "The magnetic order is undecided, since the lowest states are too close to rank with confidence.", "The electrons with a U may settle in several states, and this is the lowest that a search found in this cell."]}, "run_times": {"this_property": ["Our DFT code, r²SCAN+U single point with electric field gradients (36 atoms, 98 k-points, spin-polarised): 74 s on 16 vCPUs (AMD EPYC)."]}}